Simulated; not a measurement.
{"formula": "SrRh2H8", "space_group": "Cmmm", "property": "band gap", "method": {"name": "HSE06, without phonons or spin–orbit coupling", "program": "dft", "known_error": "In our tests HSE06 closed several narrow gaps, of up to 0.3 eV, and an optical one of 0.75 eV. A zero can also be false where the real crystal has a lower symmetry."}, "structure": {"cell": {"a": 5.324, "b": 8.677, "c": 3.84}, "sites": [["Sr", "2a", 0, 0, 0], ["Rh", "4j", 0, 0.3269, 0.5], ["H", "4i", 0, 0.3151, 0], ["H", "4l", 0, 0.5, 0.2709], ["H", "8q", 0.1788, 0.1526, 0.5]], "relaxed_in": "r²SCAN", "starting_structure": "a calculated one, made by putting other elements into a structure from the Materials Project or the Crystallography Open Database and relaxing it with the learned potential PET-OMat"}, "values": {"band_gap_eV": 0.0}, "ground_state": {"method": "r²SCAN", "program": "dft", "energy_above_hull_meV_per_atom": 69, "band_gap_eV": 0.0, "magnetic_order": "none"}, "notes_on_the_results": {"notes": ["The remaining notes are on the crystal's structure and ground state.", "The crystal's relaxation began in space group C2/m with 11 atoms in the primitive cell, and ended within 0.03 Å of the higher symmetry of space group Cmmm."]}, "run_times": {"this_property": ["HSE06 single point with band energies (11 atoms, 150 k-points, bands at 5 k-points): 13 s on 16 vCPUs (Intel Xeon).", "HSE06 single point (11 atoms, 150 k-points): 11 s on 16 vCPUs (Intel Xeon).", "Together these used 6.4 vCPU-minutes."]}}